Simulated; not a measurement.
{"formula": "Pb2YUS6", "space_group": "R3", "property": "effective masses", "method": {"name": "r²SCAN+rVV10 without spin–orbit coupling or phonons, as the bare bands' conductivity masses, averaged over each edge's carriers at 300 K", "program": "The DFT code and BoltzTraP2 26.3.1"}, "notes": ["A carrier's mass is the harmonic mean over directions.", "The distance to the next band is the least at one k-point, among the states within 0.1 eV of the edge.", "The moments are held in their order, which a real crystal may have lost at 300 K. Another order, even of nearly the same energy, can halve or double a heavy mass.", "Values are capped at 50 mₑ. A heavier mass is only rough, and the interpolation's noise can make it far too light.", "In reality an actinide's 5f bands are much changed by spin–orbit coupling and by correlation, which are left out, so the figures for any edge that is made of them are only a rough guide.", "The remaining notes are on the crystal's structure and ground state.", "A partly filled 5f shell has several states in r²SCAN, and a calculation can end in one that is up to 0.1 eV per atom above the lowest, with another gap and another ranking of the magnetic orders.", "The ground state's moments on uranium are the spins alone, without the orbital moments that spin–orbit coupling brings. The real moments on uranium, and their order, may be quite different, or they may vanish.", "r²SCAN puts the filled 5f levels of uranium too high and the empty ones too low, so the real gap may be much wider than r²SCAN's.", "With spin–orbit coupling a gap in r²SCAN+rVV10 is usually too narrow, so it needn't be nearer the real one than the gap without.", "r²SCAN+rVV10 can choose the wrong magnetic order, or give one to a crystal that really has none."], "caution": "Some of these results are doubtful; see the notes after them.", "values": {"electron_mass_mₑ": 6.5, "electron_masses_by_direction_mₑ": {"in the ab plane": 4.9, "along c": 18}, "electron_density_of_states_mass_mₑ": 7.6, "effective_density_of_conduction_states_at_300_K_per_cm3": 5.2e+20, "distance_to_the_next_conduction_band_of_its_spin_eV": 0.03, "hole_mass_mₑ": "over 50", "hole_masses_by_direction_mₑ": {"in the ab plane": "over 50", "along c": "over 50"}, "hole_density_of_states_mass_mₑ": 17, "effective_density_of_valence_states_at_300_K_per_cm3": 1.7e+21, "distance_to_the_next_valence_band_of_its_spin_eV": 0.13}, "structure": {"cell": {"a": 7.153, "c": 17.985}, "sites": [["Pb", "3a", 0, 0, 0], ["Pb", "3a", 0, 0, 0.4968], ["Y", "3a", 0, 0, 0.2091], ["U", "3a", 0, 0, 0.7061], ["S", "9b", 0.0665, 0.3393, 0.7814], ["S", "9b", 0.069, 0.7121, 0.2829]], "relaxed_in": "r²SCAN+rVV10", "starting_structure": "a calculated one from the Alexandria database"}, "ground_state": {"method": "r²SCAN+rVV10", "program": "dft", "energy_above_hull_meV_per_atom": 44, "magnetic_order": "antiferromagnetic"}, "notes_on_the_results": {"notes": ["Holes: 120 mₑ in the ab plane and 660 along c, with a harmonic mean of 160. Their density-of-states mass, with all bands and valleys, is 16.8 mₑ. At the edge's own wavevector, the next band of its spin lies 0.14 eV lower. Among the states within 0.1 eV of the edge, that vertical distance falls to about 0.13 eV.", "The magnetic cell is twice as large as the crystal's primitive cell. That folds the bands, so the next band can be the same one, brought from another wavevector.", "The remaining notes are on the crystal's structure and ground state.", "The spins lie 7.2 Å or more apart and hardly couple, so they would be paramagnetic at all but the lowest temperatures."], "on_the_method": {"known_error": "We have no test on magnets or on bands as narrow as its electrons' and holes', whose masses depend strongly on the functional, and whose real carriers often hop as small polarons."}}, "run_times": {"this_property": ["r²SCAN+rVV10 single point with band energies, 4 runs (20 atoms, 81 k-points, spin-polarised): from 43 s (bands at 20 k-points) to 6.2 min (bands at 320 k-points) on 16 vCPUs (Intel Xeon), summing to 14 min.", "BoltzTraP2, band interpolation and Boltzmann transport (20 atoms, 24 bands, 148 irreducible k-points): 5 s on 4 vCPUs (AMD EPYC).", "Together these used 3.9 vCPU-hours."]}}